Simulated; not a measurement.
{"property": "core-level binding energies and their shifts (XPS)", "surface": "α-cristobalite SiO₂(101) with 4.9 single silanols per nm²", "species": "Si(OEt)4 (tetraethoxysilane), adsorbed whole. No atom of it is within bonding distance of the surface. It accepts 3 hydrogen bonds.", "structure_from": "r²SCAN+rVV10 in our DFT code relaxed it, after a search with a learned potential. It's the lowest structure found in which the adsorbate stays whole, and its reactions, which may lead lower, weren't searched for. In that functional it lies at -1.34 eV from the clean slab and the free adsorbate.", "series": ["Core levels after adsorption of the compounds SiX4 on α-cristobalite SiO₂(101) with 4.9 single silanols per nm², changing the ligands", "Core levels after adsorption of the compounds M(OEt)4 on α-cristobalite SiO₂(101) with 4.9 single silanols per nm², changing the central atom M", "Core levels after adsorption of Si(OEt)4 on hydroxylated crystalline oxides, changing the oxide", "Core levels after adsorption of Si(OEt)4 on hydroxylated SiO₂, changing its form and face", "Core levels after adsorption of Si(OEt)4 on the metals, nitrides and oxides that meet in selective deposition, changing the surface", "Core levels after adsorption of Si(OEt)4 on α-cristobalite SiO₂(101), changing how the surface is ended"], "slab": "The slab was cut from the bulk crystal, with two sheets of tetrahedra. Its lowest layers are held at the bulk's places, and their cut bonds are capped with H. Its top was annealed with the learned potential PET-MAD-S 1.6, and r²SCAN+rVV10 then chose among several forms. Here its cell has 68 O, 33 Si, 36 H and 8 C in all, on 1.63 nm², which makes 0.61 of the added species per nm².", "definition": "A binding energy is the energy that takes one electron out of that atom's core shell, with the other electrons relaxed and the nuclei held, as in the main line of an X-ray photoelectron spectrum (XPS). It counts from the clean face's vacuum level, with the substrate's own lines held where they are on the clean face, as spectra are aligned in practice. A measured spectrum counts from the sample's Fermi level, and so lies several eV lower, so it's the distances between the lines here, the substrate's included, that compare with one. A shift is this line less the other, so that a positive one is a higher binding energy. Its initial-state part is the change in the depth of the shell's Kohn–Sham level without a hole, and its final-state part is the rest, which is negative where the hole is better screened. Satellites, multiplets and vibrations are left out.", "method": "Plane-wave PAW DFT in VASP 6.6.1, in r²SCAN, HSE06 and PBEsol, all on that one structure, with a cutoff of 450 eV, real-space projectors, Gaussian smearing of 0.05 eV, the Γ point, and the Coulomb kernel cut off across the vacuum. The PAW files are O, Si_GW, H and C. Each energy is the difference of two self-consistent total energies, with and without the hole (ΔSCF). The hole is spherical and has no spin, and the rest of the core is frozen. The runs have no spin. The electron leaves the slab. Our own classical correction turns the thin slab, with a hole in every cell, into a thick solid with one hole. It treats the hole as a charge in a layered dielectric (after Komsa and Pasquarello, Phys. Rev. Lett. 110, 095505, 2013), whose permittivity is the slab's own answer to a field in r²SCAN. With a hole the bands' fillings are held, with few or no empty bands, so VASP's warnings of too few bands and of their order are expected. The energy is minimised until a step gains under 3 meV, or for at most 16 steps (twice, if those still gain over 30), in PBEsol from the ground state's orbitals, and then in each other functional from the last one's. That aims at the state which grows out of the ground state, though where the hole pulls an empty level down, electrons can drift into it. Charges are Bader's, from critic2, and count the hole's own. They're only a rough guide to a shift, since a hole makes its atom's basin swell, and the border between two atoms of one element moves easily. So a species' gain of Bader electrons overstates what the hole draws from the slab, most of all where its atom is bonded to the surface. A bond here is a distance within about 0.4 Å of the sum of two covalent radii.", "scale": "The calculation gives only differences, so each functional is made to match one measured line of each element, which no shift depends on: Si 2p3/2 at 107.1 eV in SiH4 gas (our estimate from the 107.3 eV that Ozaki et al., 2016 give for Si 2p, which we take for the doublet's centre); O 1s at 539.9 eV in H2O gas (as given by Ozaki et al., 2016); C 1s at 290.84 eV in CH4 gas (as given by Wang and Chong, 2025).", "known_errors": "Our lab check was on OH, water and small molecules on oxides, half of them on TiO₂. r²SCAN missed 14 measured shifts between two lines of one element in one sample by 0.30 eV on average, or 11% of their mean size (HSE06 by 0.31 eV and PBEsol by 0.29 eV), and by 1.1 at most, and had the right sign in 14 of the 14 of 0.2 eV or more. It missed 4 distances between lines of unlike elements by 0.34 eV on average, or 0.16% (HSE06 by 0.26 eV and PBEsol by 0.53 eV), and by 0.5 at most. That met our own marks. It had no case like this one, with such a species on this sort of substrate, so these values' errors may be larger. On the molecules by which we chose the PAW files, r²SCAN's shifts differed on average from those of all-electron PySCF, whose whole core relaxes, by 0.18 eV for Si (7%; 6 molecules; 0.11 eV in the final-state part alone), 0.03 eV for O (2%; 8 molecules; 0.05 eV in the final-state part alone) and 0.05 eV for C (1%; 10 molecules; 0.03 eV in the final-state part alone). In tests on a few insulators and semiconductors, a line moved by 0.03 eV on average and 0.16 at most with the holes twice as far apart, at the same coverage (21 holes, in PBEsol); by 0.03 eV on average and 0.10 at most with a thicker slab (9 holes, in PBEsol); by 0.01 eV on average and 0.08 at most with a finer k-mesh (15 holes, in PBEsol); by 0.03 eV on average and 0.13 at most with a cutoff of 600 eV and exact projectors (9 holes, in r²SCAN). Between our thin slabs of one compound, the distance of the substrate's own lines from each other varies by up to about 0.4 eV (0.7 in SrTiO₃). No shift of a surface species from a free molecule was checked against measurements, and such a one also has the error of the face's vacuum level. The lines are for this coverage, and include the field of the species in the other cells. In three PBEsol tests outside metals, a quarter of the coverage moved a line by 0.14 to 0.37 eV, or 14 to 27% of the species' change to the vacuum level. A line also depends on its structure: bonds 0.02 Å shorter moved one molecule's Hf 4f by 0.22 eV.", "substrate": {"about": "Its own lines are of a hole on one atom near the clean slab's middle, which is only 4 Å under its outermost atoms, moved by their initial-state shifts to the mean of that element's atoms there.", "binding_energy_eV": {"Si 2p3/2": {"r²SCAN": 108.64, "HSE06": 108.69, "PBEsol": 108.4}, "O 1s": {"r²SCAN": 537.97, "HSE06": 537.95, "PBEsol": 537.94}}, "electronic_permittivity_in_the_slab's_middle_in_r²SCAN": 2.2, "change_of_the_vacuum_level_from_the_clean_face's_in_r²SCAN_eV": -0.94}, "lines": [{"line": "Si 2p3/2", "atom": "Si1", "which_is": "Si in Si(OEt)4 (which has no bond to the surface), bonded to 4 O", "atoms_like_it_with_itself": 1, "bond_lengths_ang": {"O": [1.62, 1.63, 1.63, 1.63]}, "height_over_the_clean_face's_outermost_heavy_atom_ang": 2.0, "binding_energy_eV": {"r²SCAN": 108.39, "HSE06": 108.43, "PBEsol": 108.2}, "shifts": [{"from": "the substrate's own line", "eV": {"r²SCAN": -0.26, "HSE06": -0.26, "PBEsol": -0.2}, "initial-state_part_in_r²SCAN_eV": -0.19, "final-state_part_in_r²SCAN_eV": -0.07}, {"from": "free Si(OEt)4's Si bonded to 4 O", "eV": {"r²SCAN": 0.88, "HSE06": 0.88, "PBEsol": 0.84}, "initial-state_part_in_r²SCAN_eV": 1.5, "final-state_part_in_r²SCAN_eV": -0.62}], "in_r²SCAN": {"bader_charge_without_and_with_the_hole_e": [3.2, 3.41], "species'_gain_of_bader_electrons_with_the_hole": 0.07, "correction_for_the_hole's_images_already_included_eV": 2.31}}, {"line": "O 1s", "atom": "O2", "which_is": "O in Si(OEt)4 (which has no bond to the surface), bonded to C and Si", "atoms_like_it_with_itself": 4, "bond_lengths_ang": {"C": [1.45], "Si": [1.63]}, "hydrogen_bonds": ["accepted from O, 2.08 Å from the H"], "height_over_the_clean_face's_outermost_heavy_atom_ang": 1.9, "binding_energy_eV": {"r²SCAN": 538.3, "HSE06": 538.28, "PBEsol": 538.38}, "shifts": [{"from": "the substrate's own line", "eV": {"r²SCAN": 0.33, "HSE06": 0.33, "PBEsol": 0.44}, "initial-state_part_in_r²SCAN_eV": 0.37, "final-state_part_in_r²SCAN_eV": -0.04}, {"from": "free Si(OEt)4's O bonded to C and Si", "eV": {"r²SCAN": 0.75, "HSE06": 0.74, "PBEsol": 0.72}, "initial-state_part_in_r²SCAN_eV": 1.41, "final-state_part_in_r²SCAN_eV": -0.66}], "in_r²SCAN": {"bader_charge_without_and_with_the_hole_e": [-1.38, -0.77], "species'_gain_of_bader_electrons_with_the_hole": 0.05, "range_of_the_like_atoms'_initial-state_shifts_from_this_one_eV": [-0.01, 0.19], "correction_for_the_hole's_images_already_included_eV": 2.31}}, {"line": "C 1s", "atom": "C3", "which_is": "C in Si(OEt)4 (which has no bond to the surface), bonded to 2 H, O and C", "atoms_like_it_with_itself": 4, "bond_lengths_ang": {"H": [1.09, 1.1], "O": [1.45], "C": [1.51]}, "height_over_the_clean_face's_outermost_heavy_atom_ang": 2.5, "binding_energy_eV": {"r²SCAN": 292.44, "HSE06": 292.49, "PBEsol": 292.4}, "shifts": [{"from": "free Si(OEt)4's C bonded to 2 H, O and C", "eV": {"r²SCAN": 0.44, "HSE06": 0.45, "PBEsol": 0.41}, "initial-state_part_in_r²SCAN_eV": 1.04, "final-state_part_in_r²SCAN_eV": -0.6}], "in_r²SCAN": {"bader_charge_without_and_with_the_hole_e": [0.51, -0.59], "species'_gain_of_bader_electrons_with_the_hole": 0.04, "range_of_the_like_atoms'_initial-state_shifts_from_this_one_eV": [-0.01, 0.31], "correction_for_the_hole's_images_already_included_eV": 2.34}}, {"line": "C 1s", "atom": "C4", "which_is": "C in Si(OEt)4 (which has no bond to the surface), bonded to 3 H and C", "atoms_like_it_with_itself": 4, "bond_lengths_ang": {"H": [1.09, 1.09, 1.09], "C": [1.51]}, "height_over_the_clean_face's_outermost_heavy_atom_ang": 1.9, "binding_energy_eV": {"r²SCAN": 290.65, "HSE06": 290.66, "PBEsol": 290.61}, "shifts": [{"from": "free Si(OEt)4's C bonded to 3 H and C", "eV": {"r²SCAN": 0.22, "HSE06": 0.22, "PBEsol": 0.17}, "initial-state_part_in_r²SCAN_eV": 0.82, "final-state_part_in_r²SCAN_eV": -0.6}], "in_r²SCAN": {"bader_charge_without_and_with_the_hole_e": [0.03, -1.12], "species'_gain_of_bader_electrons_with_the_hole": 0.05, "range_of_the_like_atoms'_initial-state_shifts_from_this_one_eV": [0.0, 0.39], "correction_for_the_hole's_images_already_included_eV": 2.27}}], "agreement_of_the_functionals": {"shifts_whose_sign_they_agree_on": 6, "shifts_whose_sign_they_disagree_on": 0, "their_mean_span": "0.05 eV, or 11% of the shifts' mean size"}, "clean_face's_top_atoms'_binding_energies_in_r²SCAN_eV": ["O bonded to H and Si, 0.3 Å deep: 538.52", "Si bonded to 4 O, 1.4 Å deep: 108.74", "O bonded to 2 Si, 1.3 Å deep: 538.13", "Si bonded to 4 O, 1.8 Å deep: 108.64", "O bonded to 2 Si, 1.9 Å deep: 538.04", "Si bonded to 4 O, 2.3 Å deep: 108.73", "O bonded to 2 Si, 2.9 Å deep: 537.98", "Si bonded to 4 O, 2.9 Å deep: 108.63"], "structure": {"about": "In Å, with z along the outward normal. The atoms with lines are numbered, and the rest of the species and the slab's nearest atoms follow.", "cell_ang": [[12.857, 0.0, 0.0], [-2.052, 12.692, 0.0], [0.0, 0.0, 25.0]], "atoms": ["Si1 0.00 0.00 0.00", "O2 1.10 1.19 -0.09", "C3 2.40 1.04 0.54", "C4 1.48 -3.35 -0.10", "C -0.09 -0.10 3.83", "C -0.82 0.19 2.55", "O -0.25 -0.59 1.49", "H 0.96 0.18 3.75", "H -0.14 -1.16 4.07", "H -0.53 0.46 4.66", "H -0.77 1.26 2.30", "H -1.88 -0.08 2.63", "C 2.65 2.21 1.46", "H 3.64 2.12 1.91", "H 2.61 3.14 0.90", "H 1.91 2.24 2.26", "H 3.14 1.01 -0.27", "H 2.44 0.09 1.08", "C 0.28 -2.66 -0.72", "O 0.55 -1.25 -0.88", "H 2.37 -3.19 -0.71", "H 1.67 -2.97 0.90", "H 1.30 -4.42 -0.04", "H 0.08 -3.05 -1.72", "H -0.61 -2.79 -0.11", "C -3.70 1.04 -0.20", "C -2.63 0.11 -0.73", "O -1.33 0.73 -0.58", "H -3.67 1.99 -0.73", "H -4.68 0.60 -0.37", "H -3.56 1.23 0.86", "H -2.64 -0.85 -0.20", "H -2.78 -0.09 -1.79", "H 2.03 -0.85 -1.69", "H -1.13 2.12 -1.60", "H 1.78 2.48 -1.57", "O -1.50 -1.80 -3.33", "O -6.65 -0.18 -1.87", "O 2.53 3.04 -1.83", "O 2.76 -0.64 -2.31", "O -1.03 2.71 -2.38", "O -2.70 1.53 -4.17", "O -0.37 -5.10 -3.75", "O 1.01 -1.63 -4.11", "O -4.09 -1.94 -3.74", "O -5.16 1.40 -3.29", "O 0.62 -6.69 -1.97", "H -7.51 -0.58 -1.70", "O -3.00 -3.50 -1.94", "Si -2.77 -2.81 -3.39", "O 2.22 -4.97 -3.31", "O -0.35 0.56 -3.82", "Si -1.18 1.95 -3.81", "H -2.90 -4.46 -1.91", "Si -0.46 -0.99 -4.27", "O 3.38 -2.63 -3.92", "Si 0.95 -5.97 -3.40"]}, "run_times": ["the ground state of a slab in VASP, in PBEsol and then r²SCAN and then HSE06, with its answer to a field (145 atoms): 1,531 s on 16 vCPUs (AMD EPYC).", "a core hole of a slab in VASP, in PBEsol and then r²SCAN and then HSE06, 4 runs (145 atoms): 824 to 1,288 s each on 16 vCPUs (AMD EPYC, Intel Xeon)."]}